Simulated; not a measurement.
{"formula": "AlH3", "space_group": "R-3c", "property": "relaxed structure and ground state", "method": {"name": "r²SCAN", "program": "VASP 6.6.1", "in_general": "The crystal is relaxed with density functional theory in VASP, a plane-wave PAW code, using r²SCAN, a meta-GGA functional, with spin. DFT starts from a learned potential's guess (PET-MAD or PET-OMat) where that lies near the starting structure, and from the starting structure too where the guess goes far. A few collinear magnetic orders are tried wherever a moment survives, and the relaxation keeps the starting symmetry unless such an order lowers it. All this is at 0 K, for perfectly ordered crystals, without zero-point energy, spin–orbit coupling, a Hubbard U or long-range dispersion forces. VASP gives the energies, forces and stresses, and our own optimiser moves the atoms and the cell, with the stress corrected for the finite cutoff."}, "structure": {"cell": {"a": 4.425, "c": 11.748}, "sites": [["Al", "6b", 0, 0, 0], ["H", "18e", 0.3714, 0, 0.25]], "relaxed_in": "r²SCAN", "starting_structure": "a calculated one from the Materials Project", "before_relaxation": {"space_group": "R-3c", "cell": {"a": 4.407, "c": 11.711}, "sites": [["Al", "6b", 0, 0, 0], ["H", "18e", 0.3674, 0, 0.25]]}}, "values": {"volume_Å3_per_atom": 8.3, "density_g_per_cm3": 1.5, "formation_energy_eV_per_atom": -0.072, "cohesive_energy_eV_per_atom": 2.72, "band_gap_eV": 3.05, "least_direct_gap_eV": 3.16, "magnetic_order": "none"}, "notes_on_the_results": {"notes": ["Relaxed AlH₃: space group R-3c, 8 atoms in the primitive cell, 8.30 Å³ per atom, 1.50 g/cm³", "Neighbours: Al has 6 H at 1.71 Å [AlH₆ octahedron]. H has 2 Al at 1.71 Å (141° apart). The shortest Al–Al distance is 3.22 Å.", "Formation energy: −0.072 eV per atom, from fcc Al (space group Fm-3m) and H₂ molecules.", "Cohesive energy: 2.72 eV per atom, from free atoms. The elements' own are Al 3.60, H 2.33.", "Magnetism: no moments survive from a start with parallel spins.", "Band gap (r²SCAN): 3.05 eV, indirect, from a point near k = (0.11, 0.28, 0.88) to Γ. The least direct gap is 3.16 eV, at Γ. Here k is in the reciprocal axes of the conventional cell."]}, "run_times": {"this_calculation": ["VASP, r²SCAN single point, 2 runs (8 atoms): 31 s (4×4×4 k-mesh, spin-polarised, light settings) and 40 s (7×7×7 k-mesh) on 4 vCPUs (AMD EPYC).", "The learned potential PET-OMat, finite-difference Hessian to precondition DFT's relaxation (8 atoms): 10 s on 4 vCPUs (AMD EPYC).", "VASP, r²SCAN relaxation (8 atoms, 4×4×4 k-mesh, 3 steps): 64 s on 4 vCPUs (AMD EPYC).", "VASP, r²SCAN single point with band energies (8 atoms, 5×5×5 k-mesh, bands at 128 k-points): 60 s on 4 vCPUs (AMD EPYC).", "Together these used 14 vCPU-minutes."]}}